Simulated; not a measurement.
{"formula": "KPb2Br5", "space_group": "I4/mcm", "property": "electric field gradients and quadrupole couplings", "method": {"name": "r²SCAN+rVV10", "program": "dft", "known_error": "In our tests on 74 crystals, 83 quadrupole couplings of various elements lay typically 10% from the measured ones, and within 25% four times in five, though small ones can be far off."}, "notes": ["The gradients are for atoms at rest. Vzz is the tensor's principal value of largest size. A coupling is the size of eQVzz/h, for the isotope's tabulated quadrupole moment Q (Stone, IAEA, INDC(NDS)-0833, 2021). A site's number counts its element's sites in the structure's order.", "Spin–orbit coupling is left out, which can move the gradients at and beside Pb. In our tests it moved some heavy elements' by next to nothing, and Bi's in Bi₂Se₃ by over half.", "We haven't compared a gradient at Pb with measurement, so the known error doesn't cover it.", "The remaining notes are on the crystal's structure and ground state.", "Without spin–orbit coupling, the gap in r²SCAN+rVV10 of a halide of Tl or Pb is typically about 10% too narrow.", "With spin–orbit coupling a gap in r²SCAN+rVV10 is usually too narrow, so it needn't be nearer the real one than the gap without."], "structure": {"cell": {"a": 8.353, "c": 14.127}, "sites": [["K", "4a", 0, 0, 0.25], ["Pb", "8h", 0.1622, 0.6622, 0], ["Br", "4c", 0, 0, 0], ["Br", "16l", 0.156, 0.656, 0.3596]], "relaxed_in": "r²SCAN+rVV10", "starting_structure": "a calculated one from the Materials Cloud three-dimensional crystals database, as copied in the data set Massive Atomic Diversity"}, "values": {"sites": {"K": {"Vzz_1e21_V_per_m2": 0.185, "asymmetry": 0.0, "isotope": "39K", "quadrupole_coupling_size_MHz": 0.27, "highest_NQR_line_MHz": 0.135}, "Pb": {"Vzz_1e21_V_per_m2": 15.1, "asymmetry": 0.67}, "Br1": {"Vzz_1e21_V_per_m2": -15.4, "asymmetry": 0.0, "Vzz_axis": "along c", "isotope": "79Br", "quadrupole_coupling_size_MHz": 115, "highest_NQR_line_MHz": 57.3}, "Br2": {"Vzz_1e21_V_per_m2": 7.9, "asymmetry": 0.47, "Vzz_axis": "towards a neighbouring Pb", "isotope": "79Br", "quadrupole_coupling_size_MHz": 59.0, "highest_NQR_line_MHz": 30.6}}}, "ground_state": {"method": "r²SCAN+rVV10", "program": "dft", "energy_above_hull_meV_per_atom": 0, "magnetic_order": "none"}, "notes_on_the_results": {"notes": ["By Löwdin's projections, Br1's p orbital along the axis of Vzz holds 1.94 electrons, and the two across it 1.75 each on average; Br2's p orbital along the axis of Vzz holds 1.74 electrons, and the two across it 1.86 each on average. These counts move charge from anions to cations, so they compare only between sites with like neighbours, and to about 0.03 electron. In our tests an imbalance of under 0.2 electron followed the gradient poorly."]}, "run_times": {"this_property": ["r²SCAN+rVV10 single point with electric field gradients (16 atoms, 75 k-points): 23 s on 4 vCPUs (AMD EPYC).", "r²SCAN+rVV10 single point (16 atoms, 75 k-points): 26 s on 4 vCPUs (AMD EPYC).", "Together these used 3.3 vCPU-minutes."]}}